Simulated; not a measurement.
{"formula": "LaRhGa2", "space_group": "Cmmm", "property": "electric field gradients and quadrupole couplings", "method": {"name": "r²SCAN", "program": "dft", "known_error": "In our tests on 74 crystals, 83 quadrupole couplings of various elements lay typically 10% from the measured ones, and within 25% four times in five, though small ones can be far off."}, "notes": ["The gradients are for atoms at rest. Vzz is the tensor's principal value of largest size. A coupling is the size of eQVzz/h, for the isotope's tabulated quadrupole moment Q (Stone, IAEA, INDC(NDS)-0833, 2021). A site's number counts its element's sites in the structure's order."], "caution": "Some of these results are doubtful; see the notes after them.", "structure": {"cell": {"a": 4.224, "b": 18.565, "c": 4.251}, "sites": [["La", "4i", 0, 0.3564, 0], ["Rh", "4j", 0, 0.0759, 0.5], ["Ga", "2a", 0, 0, 0], ["Ga", "2c", 0.5, 0, 0.5], ["Ga", "4j", 0, 0.2122, 0.5]], "relaxed_in": "r²SCAN", "starting_structure": "a calculated one, made by putting other elements into a structure from the Materials Project or the Crystallography Open Database and relaxing it with the learned potential PET-OMat"}, "values": {"sites": {"La": {"Vzz_1e21_V_per_m2": 6.15, "asymmetry": 0.31, "isotope": "139La", "quadrupole_coupling_size_MHz": 30.7, "highest_NQR_line_MHz": 6.51}, "Rh": {"Vzz_1e21_V_per_m2": -9.81, "asymmetry": 0.03}, "Ga1": {"Vzz_1e21_V_per_m2": 13.1, "asymmetry": 0.32, "Vzz_axis": "along a", "isotope": "69Ga", "quadrupole_coupling_size_MHz": 54.4, "highest_NQR_line_MHz": 27.6}, "Ga2": {"Vzz_1e21_V_per_m2": 12.6, "asymmetry": 0.17, "Vzz_axis": "along c", "isotope": "69Ga", "quadrupole_coupling_size_MHz": 52.2, "highest_NQR_line_MHz": 26.3}, "Ga3": {"Vzz_1e21_V_per_m2": 6.64, "asymmetry": 0.85, "Vzz_axis": "along c", "isotope": "69Ga", "quadrupole_coupling_size_MHz": 27.4, "highest_NQR_line_MHz": 15.3}}}, "ground_state": {"method": "r²SCAN", "program": "dft", "energy_above_hull_meV_per_atom": 41, "magnetic_order": "none"}, "notes_on_the_results": {"notes": ["By Löwdin's projections, Ga1's p orbital along the axis of Vzz holds 0.58 electrons, and the two across it 0.78 each on average; Ga2's p orbital along the axis of Vzz holds 0.59 electrons, and the two across it 0.77 each on average; Ga3's p orbital along the axis of Vzz holds 0.73 electrons, and the two across it 0.80 each on average. These counts move charge from anions to cations, so they compare only between sites with like neighbours, and to about 0.03 electron. In our tests an imbalance of under 0.2 electron followed the gradient poorly.", "At La and Rh, a coarser mesh of k-points may change the gradient by up to a quarter, or by 0.04 × 10²¹ V/m² where it is small.", "Where the asymmetry is near 1, Vzz's sign and axis say little."]}, "run_times": {"this_property": ["r²SCAN single point with electric field gradients, 2 runs (8 atoms): 15 s (1,200 k-points) and 26 s (2,560 k-points) on 16 vCPUs (AMD EPYC).", "r²SCAN single point (8 atoms, 540 k-points): 26 s on 4 vCPUs (AMD EPYC).", "Together these used 13 vCPU-minutes."]}}